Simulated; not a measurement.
{"formula": "TiVIr2", "space_group": "Cmcm", "property": "magnetocrystalline anisotropy and orbital moments", "method": {"name": "r²SCAN with spin–orbit coupling, in the projected form, by second variation, summed by tetrahedra", "program": "dft", "known_error": "On 20 ferromagnetic metals in our tests, given their measured structures and orders, it had the measured easy direction for 16 and the anisotropy constant within a factor of two for 10, but another order can reverse its sign. r²SCAN has no unique form for spins that can tilt. On 60 random magnets with small cells, in the DFT code but with smearing, older PAW data and coarser k-meshes, the spin–orbit part in its multicollinear form, which we trust less, differed from the projected form's by a median of 21%, and had the other sign for 6. In the projected form, second variation came within 10% of self-consistent runs for 56 of the 58 of those that had both."}, "notes": ["In the calculated order, spins are opposed in half of the V–V pairs at 2.54 Å. The real crystal's pattern can be another.", "With so heavy an element, second variation can be a third off a self-consistent result.", "The anisotropy is for 0 K, and includes the dipolar energy. We haven't tested the orbital moments against measurements.", "The remaining notes are on the crystal's structure and ground state.", "A non-collinear magnetic order, of which none was calculated, may be lower.", "r²SCAN can give a metal moments that are too large, or that the real one lacks, and can choose the wrong order."], "caution": "The crystal's structure or ground state is in some doubt; see the notes after the results.", "structure": {"cell": {"a": 6.966, "b": 7.953, "c": 4.136}, "sites": [["Ti", "4c", 0, 0.1527, 0.25], ["V", "4c", 0, 0.5933, 0.25], ["Ir", "8g", 0.2254, 0.8763, 0.25]], "relaxed_in": "r²SCAN", "starting_structure": "a calculated one, made by putting other elements into a structure from the Materials Project or the Crystallography Open Database and relaxing it with the learned potential PET-OMat"}, "values": {"anisotropy_constant_MJ_per_m3": 0.47, "anisotropy_energy_meV_per_magnetic_atom": 0.17, "easy_axis": "a", "hard_axis": "[0 0.28 1]", "direction_is_clear_of_the_k_point_error": true, "orbital_moments_μB": {"spins along a": {"V": 0.009, "Ir": 0.002}, "spins along [0 −0.97 1]": {"V": 0.005, "Ir": 0.006}}}, "ground_state": {"method": "r²SCAN", "program": "dft", "energy_above_hull_meV_per_atom": 0, "magnetic_order": "antiferromagnetic"}, "notes_on_the_results": {"notes": ["Spin–orbit coupling is added to the collinear state by second variation. In r²SCAN the spin moments within atomic spheres are V ±0.92 μB.", "The easiest direction is a. Spins along [0 −0.97 1] cost 0.167 meV per magnetic atom more, and along [0 0.28 1], the hardest, 0.293. The barrier between the first two is K = 0.47 MJ/m³, to within about 0.04 from the k-points and how they are summed. The order has less symmetry than the crystal, and these directions are for one of its domains.", "In meV per magnetic atom, the energy along [0 −0.97 1] less that along a is made of +0.176 from spin–orbit coupling in second variation with smearing, −0.005 from removing the smearing and −0.004 from the dipolar fields between the atoms (without a sample's shape). Half the change in each element's spin–orbit energy is Ti +0.002, V +0.000, Ir +0.178. That splits what two elements cause together equally between them, and would add up to the first part if second order were exact.", "Orbital moments are means over a site's atoms, projected on orthogonalised (Löwdin) atomic orbitals, in second variation, and positive where parallel to the atom's spin.", "The dipolar part is summed over the spin density of the run without spin–orbit coupling. It leaves out each atom's field on itself, taking an atom to be all the points that lie nearest to it.", "In its projected form, r²SCAN sees the spin density only along the direction that is being tested, so a tilt of the spins away from that direction has no exchange field.", "The finest k-mesh has 1,568 points. The directions' energies are summed on it by tetrahedra, which have no smearing but converge more slowly with the k-mesh. The density, the spin and orbital moments and the elements' shares have a Gaussian smearing of 0.1 eV. The PAW data and the cutoff, of 627 eV, are the defaults of the DFT code.", "The remaining notes are on the crystal's structure and ground state.", "In its magnetic order, a distortion strains the crystal by up to 0.5% and shifts atoms by up to 0.02 Å, which is averaged out in the structure that is given."]}, "run_times": {"this_property": ["r²SCAN single point (16 atoms, 196 k-points, spin-polarised): 42 s on 8 vCPUs (Intel Xeon).", "NumPy and SciPy, dipolar sum over the spin density: 5 s on 8 vCPUs (Intel Xeon).", "r²SCAN single point with force-theorem magnetic anisotropy, continued from the converged state (16 atoms, 196 k-points, 1,568-point k-mesh for the non-self-consistent bands, spin-polarised): 12 min on 8 vCPUs (Intel Xeon).", "Together these used 99 vCPU-minutes."]}}